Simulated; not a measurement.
{"material": "amorphous SrTiO₃", "defect": "As in place of Ti", "method": "These results are calculated by density functional theory, in the hybrid HSE06 unless a key names another functional. The film is modelled by 6 periodic cells, with no surface, which were chosen from 8 for a low energy and a wide gap. First the learned potential PET-MAD-S 1.6 quenched them from the melt at about 60 K/ps, with springs to keep hot anions from pairing. r²SCAN then aged each by keeping whichever of over 100 local disturbances lowered it, and r²SCAN+rVV10 relaxed it to zero stress. Plain r²SCAN then relaxed its atoms once more. Each site is a random Ti atom of a cell. The film only relaxes about the defect, and isn't melted or annealed with it, so an impurity that was there during growth may be bonded otherwise. Our plane-wave PAW DFT code relaxed each charge at fixed volume and spin, first in r²SCAN (500 eV) from distorted starts and from the neighbouring charges' structures, and then in HSE06 (450 eV) from the best of those, at Γ. Spin–orbit coupling and zero-point motion are left out. Charged cells have Kumagai and Oba's correction, and vertical levels that of Gake et al., both in our own code, with the film's dielectric constants from perturbation theory in r²SCAN, at Γ in one to three of its cells.", "known_error": "In our tests, mostly on vacancies, H and main-group guests in oxides and nitrides, a site's thermodynamic level in HSE06 moved by 0.05 eV in VASP at the same structures (root mean square), by 0.2 in a cell four times as large, and by 0.2 with 60% more starts, which moved a mean of six sites by 0.1. Most hardly moved, and a few by 1 eV or more. Those starts moved HSE06's vertical levels by 0.4 eV, and formation energies in both HSE06 and r²SCAN by 0.2, apart from two sites in Si₃N₄. Where we compared them, HSE06's gaps of such cells lay from about 1.5 eV under measured ones (SiO₂ and AlN) to about 1 over (Nb₂O₅), so whether a level near an edge is in a real film's gap isn't settled.", "check_against_measurements": "In HSE06, eleven vertical levels in amorphous oxides were 0.9 eV from measured absorption, photoemission and detrapping energies (root mean square), which misses our bar of 0.6, though an absorption also has the attraction that these leave out. The error in a change was 1.2 eV, against 2.1 for predicting none. HSE06's thermodynamic levels in two silicate glasses failed against redox potentials in melts: under 80% of pairs were in order, and changes were worse than predicting none. A melt compensates each charge and these cells don't, and the errors follow the defect's charge, by about 1 eV for each unit.", "definitions": "A level is the Fermi level at which two relaxed charges are equal in energy, whatever barrier lies between them. A vertical level keeps the atoms of its first charge, and has no attraction between electron and hole. Each method's edges are its own highest filled and lowest empty levels of the same cell with nothing added. They can be tail states, and they and the film's own traps can lie on the miscoordinated atoms that a fast quench leaves. U is the level at which a charge gains an electron less that at which it loses one. It is given only at sites where every carrier is on or beside the defect, and the spin on the As changes in both steps with no bond between anions made or broken, so its mean needn't be the difference of the mean levels. A carrier counts as spread if under about half of it lies in a sphere of 15 atoms' volume. So small a cell can't hold a shallow, hydrogen-like state. A state with no unpaired electron is spin-restricted. Each method has its own state of each charge, which is the lowest that it found, except that one with a spread carrier has to be 0.7 eV lower to count, and one with a carrier trapped elsewhere 0.5 eV. Charges that weren't tried can be lower, as the film itself can trap further carriers. A bond is any contact within 0.45 Å of the covalent radii's sum that no third atom bridges at over 80°. Formation energies have the Fermi level at the method's own valence edge, and exchange atoms with black As and ω-Ti. They leave out what the glass itself gained, where undoing the defect shows a gain. If the As held all the change, its formal valence would be the charge plus 4. An atom's spin or share is that in its Voronoi cell.", "charges_tried": ["+1", "0", "−1"], "site": "4 of 6", "place_angstrom": [2.33, 1.12, 2.14], "bonds_of_the_Ti_that_was_there_in_r2scan": "O at 1.77, O at 1.83, O at 1.93, O at 1.95, O at 2.22, O at 2.67 Å", "the_host_cells_atoms_by_number_of_bonds_in_r2scan": {"O": {"2": 1, "3": 5, "4": 33, "5": 22, "6": 2}, "Sr": {"6": 5, "7": 6, "8": 7, "9": 2, "11": 1}, "Ti": {"5": 8, "6": 13}}, "structure_before_relaxing_made_from_the_r2scan_host": {"lattice_angstrom": [[11.623, 0.086, 0.203], [0.08, 11.155, -0.234], [0.199, -0.234, 11.164]], "positions_angstrom": {"O1": [11.11, 8.14, 3.81], "O2": [3.4, 0.65, 3.55], "O3": [3.21, 3.46, 8.65], "O4": [3.97, 2.57, 1.75], "O5": [3.68, 6.94, 3.27], "O6": [11.49, 10.85, 5.06], "O7": [1.55, 6.43, 5.13], "O8": [6.95, 2.61, 6.33], "O9": [7.47, 6.14, 0.04], "O10": [7.49, 2.05, 10.64], "O11": [10.13, 10.28, 2.56], "O12": [7.24, 10.14, 2.81], "O13": [3.81, 10.5, 0.5], "O14": [6.5, 9.75, 10.36], "O15": [1.1, 6.54, 2.18], "O16": [7.29, 4.49, 8.95], "O17": [10.37, 5.46, 4.07], "O18": [10.84, 2.61, 5.48], "O19": [9.62, 5.87, 9.47], "O20": [6.92, 5.01, 4.86], "O21": [10.44, 7.16, 7.26], "O22": [8.85, 0.82, 4.83], "O23": [1.67, 3.46, 6.58], "O24": [8.97, 4.5, 6.59], "O25": [1.11, 10.82, 2.01], "O26": [4.11, 9.79, 8.97], "O27": [4.5, 1.27, 10.24], "O28": [3.69, 7.41, 7.59], "O29": [6.47, 0.23, 7.85], "O30": [5.44, 8.29, 1.17], "O31": [1.37, 2.44, 2.83], "O32": [5.07, 9.1, 5.41], "O33": [5.28, 3.84, 10.75], "O34": [1.53, -1.08, 10.09], "O35": [9.07, 6.86, 1.97], "O36": [2.56, 4.17, 11.43], "O37": [2.23, 0.94, 8.79], "O38": [6.06, 7.23, 9.67], "O39": [6.73, 4.07, 1.74], "O40": [2.04, 1.56, 0.28], "O41": [11.88, 12.34, 7.32], "O42": [1.95, 9.81, 7.21], "O43": [1.0, 7.49, 8.68], "O44": [10.41, 7.88, -0.2], "O45": [7.34, 1.69, 2.69], "O46": [6.11, 0.27, 5.12], "O47": [1.86, 9.1, 3.93], "O48": [3.98, 2.0, 6.27], "O49": [5.12, 4.59, 7.12], "O50": [0.36, 3.55, 9.21], "O51": [10.92, 9.75, 8.68], "O52": [8.57, 8.22, 9.12], "O53": [8.54, 11.24, 0.61], "O54": [9.89, 2.08, 2.1], "O55": [6.88, 7.75, 4.09], "O56": [3.34, 7.62, 10.31], "O57": [10.95, 5.43, 1.13], "O58": [10.36, 1.29, 10.52], "O59": [9.04, 1.12, 7.44], "O60": [7.16, 6.52, 7.28], "O61": [9.22, 3.81, 11.27], "O62": [7.91, 9.56, 5.97], "O63": [3.8, 4.24, 4.76], "Sr64": [2.61, 4.55, 2.73], "Sr65": [7.93, 8.8, 0.78], "Sr66": [4.36, 5.59, 9.25], "Sr67": [5.87, 0.79, 0.88], "Sr68": [6.24, 6.29, 2.4], "Sr69": [6.28, 8.84, 7.84], "Sr70": [0.44, 8.44, 6.09], "Sr71": [8.75, 7.08, 5.44], "Sr72": [4.78, 6.62, 5.5], "Sr73": [5.73, 2.47, 8.61], "Sr74": [0.3, 2.85, 11.68], "Sr75": [4.07, -0.26, 6.91], "Sr76": [9.58, 3.28, 8.81], "Sr77": [4.07, 9.48, 2.87], "Sr78": [11.09, 10.5, 0.31], "Sr79": [11.42, 5.0, 6.3], "Sr80": [5.34, 2.36, 4.06], "Sr81": [8.9, 3.42, 4.0], "Sr82": [13.21, 1.59, 5.3], "Sr83": [8.6, 10.82, 9.1], "Sr84": [1.09, 6.52, -0.32], "Ti85": [5.09, 8.64, 10.75], "Ti86": [7.66, 6.33, 9.13], "Ti87": [6.98, 4.16, 0.04], "Ti88": [10.41, 7.78, 8.99], "Ti89": [8.44, 0.3, 2.99], "Ti90": [7.17, 4.59, 6.58], "Ti91": [0.86, 10.81, 8.22], "Ti92": [10.32, 1.08, 6.12], "Ti93": [1.6, 2.68, 8.3], "Ti94": [11.67, 9.97, 3.46], "Ti95": [2.65, 8.35, 8.69], "Ti96": [6.72, 9.48, 4.64], "Ti97": [7.35, 0.8, 6.34], "Ti98": [3.55, 3.05, 0.04], "Ti99": [3.61, 3.7, 6.47], "Ti100": [8.92, 1.93, 0.59], "Ti101": [10.75, 6.55, 2.76], "Ti102": [1.93, 7.31, 3.64], "Ti103": [9.43, 5.97, 0.23], "Ti104": [3.28, 11.07, 10.12], "As105": [2.33, 1.12, 2.14]}}, "gap_in_hse06_ev": 4.8, "gap_in_r2scan_ev": 3.43, "levels": [{"charges": "+1/0", "above_valence_edge_in_hse06_ev": 4.1, "below_conduction_edge_in_hse06_ev": 0.7, "above_valence_edge_in_r2scan_ev": 3.12}, {"charges": "0/−1", "above_valence_edge_in_hse06_ev": 1.81, "below_conduction_edge_in_hse06_ev": 2.98, "above_valence_edge_in_r2scan_ev": 0.98}, {"charges": "+1/−1", "above_valence_edge_in_hse06_ev": 2.96, "below_conduction_edge_in_hse06_ev": 1.84, "above_valence_edge_in_r2scan_ev": 2.05}], "vertical_levels": [{"from_charge": "0", "to_charge": "+1", "above_valence_edge_in_hse06_ev": 0.93, "below_conduction_edge_in_hse06_ev": 3.87}, {"from_charge": "0", "to_charge": "−1", "above_valence_edge_in_hse06_ev": 4.13, "below_conduction_edge_in_hse06_ev": 0.67}, {"from_charge": "−1", "to_charge": "0", "above_valence_edge_in_hse06_ev": 0.14, "below_conduction_edge_in_hse06_ev": 4.66}], "u_by_charge_in_hse06_ev": {"0": -2.28}, "states_in_hse06": [{"charge": "+1", "unpaired_electrons": 0, "lowest_of_the_charges_tried_at_fermi_levels": "below 2.96 eV", "formation_energy_in_r2scan_ev": 3.4, "correction_included_in_hse06_ev": 0.04, "bonds_of_the_added_As": "O at 1.68, O at 1.68, O at 1.68, O at 1.69 Å", "unpaired_electrons_tried_in_either_method": [0], "starts": {"HSE06": 1, "r²SCAN": 12}, "largest_force_ev_per_angstrom": 0.02, "relaxed_positions_of_atoms_that_moved_over_0.15_angstrom": {"O1": [10.81, 7.93, 3.93], "O2": [2.76, 0.33, 3.46], "O4": [4.09, 2.22, 2.03], "O7": [1.62, 6.35, 5.47], "O11": [10.18, 10.42, 2.66], "O13": [3.96, 10.35, 0.48], "O15": [1.06, 6.21, 2.5], "O17": [10.32, 5.31, 4.1], "O20": [6.92, 4.83, 4.79], "O25": [0.83, 9.19, 1.72], "O26": [4.12, 10.01, 8.99], "O27": [4.32, 1.32, 10.4], "O28": [3.87, 7.74, 7.52], "O31": [1.57, 2.73, 2.92], "O32": [4.93, 9.16, 4.94], "O33": [5.13, 3.95, 10.49], "O34": [1.59, -1.19, 10.18], "O36": [2.48, 3.96, 11.41], "O37": [1.77, 1.21, 9.49], "O39": [6.24, 4.15, 1.59], "O40": [1.79, 1.02, 0.89], "O41": [12.03, 12.38, 7.4], "O42": [1.98, 10.02, 7.37], "O43": [1.21, 7.54, 8.72], "O44": [10.26, 7.86, -0.24], "O45": [7.55, 1.82, 2.53], "O47": [1.72, 8.82, 4.15], "O50": [0.16, 3.62, 8.95], "O54": [10.09, 2.08, 2.01], "O55": [6.97, 7.73, 4.23], "O56": [3.47, 7.71, 10.3], "O57": [11.01, 5.52, 1.01], "O58": [10.22, 1.42, 10.49], "O59": [9.09, 0.9, 7.4], "O61": [9.09, 3.82, 11.41], "O62": [7.75, 9.69, 5.92], "Sr64": [3.19, 4.62, 2.4], "Sr66": [4.28, 5.77, 8.99], "Sr68": [6.61, 6.32, 2.43], "Sr70": [0.59, 8.47, 6.29], "Sr71": [8.83, 7.15, 5.55], "Sr75": [4.1, -0.38, 6.71], "Sr76": [9.43, 3.19, 8.77], "Sr77": [3.69, 9.28, 2.69], "Sr78": [11.26, 10.9, 0.57], "Sr80": [5.67, 2.56, 4.13], "Sr81": [9.07, 3.3, 4.07], "Sr84": [1.04, 7.31, 0.06], "Ti85": [5.21, 8.58, 10.82], "Ti91": [0.81, 10.87, 8.42], "Ti92": [10.26, 0.88, 5.99], "Ti93": [1.34, 2.6, 8.26], "Ti94": [11.6, 9.52, 3.46], "Ti95": [2.73, 8.49, 8.72], "Ti96": [6.66, 9.49, 4.48], "Ti97": [7.35, 0.64, 6.35], "Ti98": [3.4, 3.26, -0.73], "Ti100": [8.9, 2.06, 0.67], "Ti101": [10.74, 6.37, 2.81], "Ti102": [1.93, 7.03, 3.9], "Ti104": [3.26, 10.97, 10.29], "As105": [2.57, 1.52, 2.3]}}, {"charge": "0", "unpaired_electrons": 1, "carriers": "on or beside the defect", "formation_energy_in_r2scan_ev": 6.52, "bonds_of_the_added_As": "O at 1.73, O at 1.76, O at 1.82, O at 1.91 Å", "atoms_with_most_spin": [{"atom": "As105", "spin": 0.36}, {"atom": "O2", "spin": 0.25, "from_the_added_atom_angstrom": 1.8, "bonds": "As at 1.82, Sr at 2.51, Sr at 2.52, Sr at 2.71 Å"}, {"atom": "O40", "spin": 0.21, "from_the_added_atom_angstrom": 1.9, "bonds": "As at 1.91, Ti at 2.12, Ti at 2.16, Sr at 2.50 Å"}], "other_minima": [{"uncorrected_energy_over_this_in_hse06_ev": -0.21, "unpaired_electrons": 1, "carriers": "some trapped elsewhere in the film"}], "unpaired_electrons_tried_in_either_method": [1], "starts": {"HSE06": 2, "r²SCAN": 21}, "largest_force_ev_per_angstrom": 0.014, "relaxed_positions_of_atoms_that_moved_over_0.15_angstrom": {"O1": [10.82, 8.05, 3.92], "O3": [3.18, 3.27, 8.91], "O4": [4.0, 2.52, 1.61], "O6": [11.54, 10.89, 4.92], "O7": [1.51, 6.46, 5.44], "O11": [10.16, 10.44, 2.57], "O13": [3.87, 10.44, 0.36], "O15": [1.05, 6.33, 2.55], "O25": [0.93, 9.35, 1.69], "O28": [3.54, 7.31, 7.61], "O31": [1.54, 2.63, 2.71], "O32": [5.12, 9.1, 5.56], "O36": [2.6, 4.3, 11.34], "O39": [6.52, 4.15, 1.67], "O43": [0.91, 7.5, 8.88], "O44": [10.25, 7.96, -0.14], "O47": [1.74, 8.98, 4.14], "O50": [0.32, 3.36, 9.1], "O54": [9.97, 2.22, 2.06], "O57": [11.0, 5.58, 1.11], "Sr64": [2.95, 4.68, 2.5], "Sr68": [6.42, 6.38, 2.42], "Sr70": [0.28, 8.54, 6.12], "Sr74": [0.31, 3.01, 11.64], "Sr77": [3.6, 9.46, 2.57], "Sr82": [13.19, 1.69, 5.14], "Sr84": [1.05, 7.2, 0.15], "Ti93": [1.55, 2.54, 8.23], "Ti94": [11.58, 9.66, 3.38], "Ti98": [3.43, 3.17, -0.38], "Ti101": [10.69, 6.44, 2.85], "Ti102": [1.94, 7.19, 3.92], "As105": [2.63, 1.48, 2.0]}}, {"charge": "−1", "unpaired_electrons": 0, "carriers": "on or beside the defect", "lowest_of_the_charges_tried_at_fermi_levels": "above 2.96 eV", "formation_energy_in_r2scan_ev": 7.5, "correction_included_in_hse06_ev": 0.09, "bonds_of_the_added_As": "O at 1.75, O at 1.76, O at 1.76, Ti at 3.02 Å", "other_minima": [{"uncorrected_energy_over_this_in_hse06_ev": 0.18, "unpaired_electrons": 0}], "unpaired_electrons_tried_in_either_method": [0, 2], "starts": {"HSE06": 2, "r²SCAN": 32}, "largest_force_ev_per_angstrom": 0.021, "relaxed_positions_of_atoms_that_moved_over_0.15_angstrom": {"O1": [10.91, 8.05, 4.29], "O2": [3.24, 0.67, 3.37], "O4": [4.37, 3.02, 1.86], "O5": [3.39, 6.89, 3.16], "O7": [1.83, 6.73, 5.46], "O9": [7.64, 6.17, -0.1], "O11": [10.01, 10.2, 2.62], "O12": [7.12, 10.4, 2.73], "O13": [4.0, 10.36, 0.45], "O14": [6.63, 9.66, 10.43], "O15": [0.76, 5.78, 3.19], "O17": [9.89, 5.61, 4.02], "O19": [9.64, 5.91, 9.31], "O20": [6.66, 5.02, 4.83], "O21": [10.65, 7.15, 7.21], "O22": [8.73, 0.88, 4.76], "O24": [8.85, 4.54, 6.45], "O25": [0.46, 8.18, 1.94], "O26": [4.16, 10.15, 8.96], "O27": [4.36, 1.47, 10.56], "O28": [3.89, 7.84, 7.59], "O30": [5.49, 8.16, 1.25], "O32": [5.07, 8.95, 4.93], "O33": [5.49, 4.1, 10.71], "O34": [1.66, -1.15, 10.31], "O35": [9.18, 6.91, 1.78], "O37": [1.81, 1.22, 9.66], "O39": [7.15, 4.23, 1.71], "O40": [0.89, -0.23, 2.35], "O41": [12.08, 12.46, 7.53], "O42": [1.96, 10.1, 7.48], "O43": [1.25, 7.55, 8.75], "O44": [10.45, 7.84, -0.35], "O45": [7.23, 1.8, 2.78], "O47": [1.77, 9.12, 4.08], "O48": [3.78, 1.82, 6.31], "O50": [0.34, 3.7, 9.21], "O51": [10.99, 9.8, 8.8], "O52": [8.61, 8.21, 8.83], "O55": [7.33, 7.95, 3.74], "O56": [3.51, 7.75, 10.31], "O57": [11.13, 5.58, 1.09], "O58": [10.5, 1.19, 10.49], "O61": [9.42, 3.8, 11.11], "O62": [7.77, 9.62, 5.92], "O63": [3.68, 4.16, 4.89], "Sr65": [7.92, 8.82, 1.16], "Sr68": [6.25, 6.21, 2.59], "Sr70": [0.54, 8.69, 6.24], "Sr71": [8.79, 7.24, 5.56], "Sr72": [4.39, 6.58, 5.57], "Sr74": [0.38, 2.99, 11.61], "Sr75": [4.1, -0.49, 6.69], "Sr76": [9.65, 3.37, 8.55], "Sr77": [3.83, 9.4, 2.75], "Sr78": [11.1, 10.24, 0.4], "Sr79": [11.55, 5.13, 5.87], "Sr81": [8.75, 3.52, 3.96], "Sr84": [1.23, 6.93, -0.03], "Ti85": [5.26, 8.56, 10.84], "Ti87": [7.24, 4.26, 0.01], "Ti89": [8.43, 0.51, 2.86], "Ti91": [0.79, 11.0, 8.53], "Ti92": [10.17, 1.0, 5.9], "Ti93": [1.49, 2.7, 8.41], "Ti94": [11.56, 9.65, 3.4], "Ti95": [2.71, 8.55, 8.77], "Ti96": [6.75, 9.51, 4.43], "Ti98": [3.9, 3.38, 0.21], "Ti99": [3.5, 3.55, 6.58], "Ti100": [9.04, 1.98, 0.44], "Ti101": [10.72, 6.65, 2.87], "Ti102": [1.74, 7.28, 3.78], "Ti103": [9.64, 6.11, 0.15], "As105": [2.12, 1.0, 2.05]}}]}